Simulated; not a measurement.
{"formula": "Ag2FeF6", "space_group": "C2/m", "property": "surface energy and work function", "of": {"face": "(1 1 0)", "termination": "Ag, with 2 F at 0.24 Å beneath it as cut"}, "method": {"name": "r²SCAN on a slab", "program": "dft", "known_error": "In our r²SCAN tests on four faces of Fe and Ni, work functions were 0.25 to 1.0 eV too low, and Fe's mean surface energy matched measurement; other magnets' are untested."}, "notes": ["The slab was started in the crystal's magnetic order, and no other was tried at the face.", "The surface stress is rough: in our test on one face of a metal, it went from 0.8 to 1.9 N/m with the mesh and the thickness.", "The moments are sizes, for each element's outermost atoms, however deep those lie. Each is within a sphere whose radius is about 0.4 of its atom's shortest bond, so a change in that bond at the face changes the value by that alone.", "The cut breaks 15.4 Ag–F (2.26 to 2.37 Å) bonds per nm², for the two new faces together.", "The slab's atoms weren't shaken in DFT, so any distortion that orders the orbitals at the face may have been missed. In our tests with a U on six faces whose ions have a choice of orbitals, shaking lowered two surface energies, by 12 and 23%.", "The slab is bare and stoichiometric. A learned potential (PET-OMat) chose its cut and starting positions, from which r²SCAN relaxed it. A reconstruction may have been missed, and no other thickness was tried.", "The remaining notes are on the crystal's structure and ground state.", "Without a U, r²SCAN can turn an insulating oxide or halide with moments into a metal.", "r²SCAN can give a metal moments that are too large, or that the real one lacks, and can choose the wrong order."], "caution": "Some of these results are doubtful; see the notes after them.", "values": {"surface_energy_J_per_m2": 0.45, "work_function_eV": 6.32, "tensile_surface_stress_averaged_over_directions_N_per_m": -0.2, "outer_atoms_move_out_from_slab_middle_A": {"Ag": -0.15}, "moment_within_spheres_of_topmost_atoms_μB": {"Fe": 3.73}, "their_moment_within_spheres_in_the_crystal_μB": {"Fe": 3.74}}, "structure": {"cell": {"a": 5.426, "b": 9.425, "c": 4.766, "beta": 91.89}, "sites": [["Ag", "4g", 0, 0.3372, 0], ["Fe", "2c", 0, 0, 0.5], ["F", "4i", 0.2801, 0, 0.2762], ["F", "8j", 0.1504, 0.1438, 0.7304]], "relaxed_in": "r²SCAN", "starting_structure": "a calculated one, made by putting other elements into a structure from the Materials Project or the Crystallography Open Database and relaxing it with the learned potential PET-OMat", "slab": {"atoms": 54, "thickness_A": 14.1, "surface_cell": {"a": 5.44, "b": 9.53, "gamma": 89.1}}}, "ground_state": {"method": "r²SCAN", "program": "dft", "energy_above_hull_meV_per_atom": 26, "magnetic_order": "ferromagnetic"}, "notes_on_the_results": {"notes": ["Relaxing doubles the face's cell.", "In r²SCAN+U (U = 2.5 eV on Fe) the crystal is a metal. Here it's relaxed and cut without the U, which our slabs keep only for closed shells, or for magnets with a clear gap. The slab's d or f electrons may still have settled in other orbitals than the crystal's, which isn't checked directly.", "The remaining notes are on the crystal's structure and ground state.", "Another structure of this formula, one from OQMD in space group P4_2/mnm, lies 10 meV per atom below the crystal."]}, "run_times": {"this_property": ["The learned potential PET-OMat, first guess at the structure, which DFT may not use (9 atoms): 9 s on 4 vCPUs (Intel Xeon).", "The learned potential PET-OMat, screening and relaxations of candidate slabs, 3 runs (at most 96 atoms): from 91 s (1 face) to 5.5 min (14 faces) on 16 vCPUs, summing to 8.8 min.", "r²SCAN relaxation in a fixed cell, 3 runs (spin-polarised, cell with vacuum): from 49 s (27 atoms, 56 k-points, 5 steps) to 2.6 min (54 atoms, 28 k-points, 7 steps) on 16 vCPUs (AMD EPYC), summing to 5.4 min.", "r²SCAN single point, 6 runs (spin-polarised): from 44 s (9 atoms, 1,680 k-points) to 3.3 min (54 atoms, 60 k-points, cell with vacuum) on 16 vCPUs (AMD EPYC), summing to 9.8 min.", "Together these used 6.4 vCPU-hours.", "These runs were for 3 cuts of its faces together."]}}